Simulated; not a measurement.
{"material": "Hf0.5Zr0.5O2 with Ga on 12.5% of the cation sites and Nb on 12.5% of the cation sites, stress-free", "series": ["Hf0.5Zr0.5O2 with 4 X on cation sites and 4 Nb on cation sites, in a cell of 32 formula units, stress-free: the element X changes", "Hf0.5Zr0.5O2 with n Ga on cation sites and n Nb on cation sites, in a cell of 32 formula units, stress-free: the number n changes", "Fluorite oxides with 4 Ga on cation sites and 4 Nb on cation sites, in a cell of 32 formula units, stress-free: the host changes"], "method": "Plane-wave PAW DFT in our DFT code, with static nuclei, in a neutral periodic cell of 32 formula units, Hf12Zr12Ga4Nb4O64. Structures were searched with the learned potential PET-MAD, which also proposed the steps, and relaxed on r²SCAN+rVV10's forces at the k-point (¼, ¼, ¼). Values in r²SCAN, PBEsol and LDA are each relaxed again in that functional, on its own lattice, and HSE06's are single points on the r²SCAN+rVV10 structures. Energies, gaps and charges are taken on four k-points that include Γ, after a search for lower electronic states, which also tries spin in the main method, and in the others if the gap is narrow. A gap is between the last filled and the first empty level there, a defect's included. The smooth cutoff is centred at 570 eV, or 510 eV in HSE06. The cell's edges are free and its angles held, but for the monoclinic phase's own. The polar phase's long axis is a, its polar and spacer layers alternate along b, and its polar axis is c. Space groups are those of the pure oxides. Each phase was tested for a plateau by relaxing its atoms further, towards 0.001 eV/Å, and then its cell if they moved, and any fall of over 0.5 meV per formula unit was kept. The cations are in one fixed quasi-random arrangement. Coordinations are Hoppe's effective ones, with their weighted bond lengths. The search for the tetragonal phase leans against forms in which Hf and Zr lose their eighth bond, and of two searches for a sevenfold phase, one that keeps it whole is preferred to one that half collapses. Two cells' levels are lined up by the mean electrostatic potential at their O atoms. There is no vibrational, surface or interface energy.", "known_errors": ["The checks against measurements give mean differences, for r²SCAN+rVV10 unless another method is named. Our marks were set beforehand. A value's is in brackets, and changes between compositions or stresses have to be within 50% of their size, with 80% going the right way.", "The polar phase's lattice constants, against measured ones of HfO2 with Ce, Y or Zr and of ZrO2: 0.6% off on 16 values (mark 1%). This met our marks.", "The HSE06 gap, against a film of Hf0.5Zr0.5O2: 6% too high on 1 value (mark 10%). This met our marks.", "The tetragonal phase's energy over the monoclinic's at 0 K, against the heats of that change in hot HfO2 and ZrO2: 28% too high on 2 values (mark 30%); the change is 98% off. This missed our marks.", "Whether the dopants with which one lab found a high remanent polarisation (Y, La, Sr, Ba, Nd, Sm and Er) favour polar over monoclinic HfO2, at 6.25%, more than those with a low one (Al, Ga, In, Mg, Co and Ni): 42 of 42 pairs go the right way. This met our marks. The order within either group wasn't tested.", "Which way HfO2's phases move with more Y, Sr, Ba, Mg or Ce, against experiment: 5 of 6 go the right way. This met our marks. The wrong one is Mg's.", "Other dopants weren't checked, nor the effects of vacancies or strain.", "VASP's r²SCAN+rVV10 differs by 6% on 23 energies (of 36 meV per formula unit on average).", "In undoped crystals, on 33 energies (of 47 meV per formula unit on average), the differences from the RPA are 6% for r²SCAN+rVV10, 33% for r²SCAN, 13% for PBEsol, 35% for LDA and 50% for HSE06.", "A doped cell's stress-free phases are searched twice, the second time harder. So a lower form may remain.", "Another quasi-random arrangement of the dopants changed 84 energies between phases by 24% on average, and 28 meV per formula unit at most."], "doubts": ["Some of these results are doubtful; see the notes after them."], "energy_over_the_polar_phase_meV_per_formula_unit": {"monoclinic (P2₁/c)": {"r²SCAN+rVV10": -39.0, "r²SCAN": -50.4, "PBEsol": -54.0, "LDA": -45.5, "HSE06": -63.4, "methods_agree_on_the_sign": "yes"}, "antipolar orthorhombic (Pbca)": {"r²SCAN+rVV10": 14.6, "r²SCAN": 26.7, "PBEsol": 14.3, "LDA": 8.0, "HSE06": 30.8, "methods_agree_on_the_sign": "yes"}, "tetragonal (P4₂/nmc)": {"r²SCAN+rVV10": -14.8, "r²SCAN": -16.7, "PBEsol": -10.5, "LDA": -12.8, "HSE06": -20.2, "methods_agree_on_the_sign": "yes"}, "non-polar orthorhombic (Pbcn)": {"r²SCAN+rVV10": 22.6, "r²SCAN": -7.4, "PBEsol": 25.3, "HSE06": -31.1, "methods_agree_on_the_sign": "no among these, but there is no value in LDA"}}, "lowest_of_these": {"r²SCAN+rVV10": "monoclinic", "r²SCAN": "monoclinic", "PBEsol": "monoclinic", "LDA": "monoclinic", "HSE06": "monoclinic"}, "r²SCAN+rVV10_over_the_polar_phase_in_two_other_quasi_random_arrangements_searched_once_meV_per_formula_unit": [{"monoclinic": -36.6, "antipolar": 6.9, "tetragonal": -20.2, "Pbcn": 11.5}, "no polar phase was found"], "changes": {"from": "Hf0.5Zr0.5O2, stress-free", "the monoclinic (P2₁/c) phase's energy over the polar phase's, in meV per formula unit": {"r²SCAN+rVV10": -0.1, "r²SCAN": 5.3, "PBEsol": 2.4, "LDA": -1.3, "HSE06": 2.2, "methods_agree_on_the_sign": "too close to tell"}, "the antipolar orthorhombic (Pbca) phase's energy over the polar phase's, in meV per formula unit": {"r²SCAN+rVV10": 31.4, "r²SCAN": 39.7, "PBEsol": 28.3, "LDA": 23.9, "HSE06": 41.3, "methods_agree_on_the_sign": "yes"}, "the tetragonal (P4₂/nmc) phase's energy over the polar phase's, in meV per formula unit": {"r²SCAN+rVV10": -68.7, "r²SCAN": -73.1, "PBEsol": -61.0, "LDA": -52.0, "HSE06": -74.4, "methods_agree_on_the_sign": "yes"}, "the non-polar orthorhombic (Pbcn) phase's energy over the polar phase's, in meV per formula unit": {"r²SCAN+rVV10": -65.7, "r²SCAN": -53.9, "PBEsol": -60.2, "HSE06": -50.6, "methods_agree_on_the_sign": "yes among these, but there is no value in LDA"}, "the polar phase's gap, in eV": {"r²SCAN+rVV10": -1.17, "r²SCAN": -1.0, "PBEsol": -1.02, "LDA": -1.06, "HSE06": -1.18, "methods_agree_on_the_sign": "yes"}, "the polar phase's last filled and first empty levels, in eV": {"HSE06": [0.22, -0.97]}}, "phases": {"polar orthorhombic (Pca2₁)": {"search": "PET-MAD relaxed 51 starts, of which 47 kept this phase, and r²SCAN+rVV10 refined 4.", "r²SCAN+rVV10": {"a_b_c_A": [5.274, 4.979, 5.026], "volume_per_cation_site_A3": 33.0, "by_element": {"Ga": {"coordination": 5.3, "bond_A": 2.002, "bader_charge_e": 2.02}, "Hf": {"coordination": 6.5, "bond_A": 2.116, "bader_charge_e": 2.73}, "Zr": {"coordination": 6.4, "bond_A": 2.127, "bader_charge_e": 2.69}, "Nb": {"coordination": 6.1, "bond_A": 2.026, "bader_charge_e": 2.88}, "O": {"coordination": 3.2, "bond_A": 2.094, "bader_charge_e": -1.32}}, "mean_anion_shifts_from_fluorite_A": {"tetragonal_along_a": 0.399, "polar_along_c": 0.231, "antipolar_along_c": 0.262}, "rms_shift_from_the_pure_phase_A": 0.15}, "r²SCAN": {"a_b_c_A": [5.343, 4.995, 5.049]}, "PBEsol": {"a_b_c_A": [5.264, 4.978, 5.021]}, "LDA": {"a_b_c_A": [5.202, 4.939, 4.978]}, "gap_eV": {"r²SCAN+rVV10": 3.41, "r²SCAN": 3.58, "PBEsol": 3.01, "LDA": 2.99, "HSE06": 4.54}}, "monoclinic (P2₁/c)": {"search": "PET-MAD relaxed 51 starts, of which 51 kept this phase, and r²SCAN+rVV10 refined 4.", "r²SCAN+rVV10": {"a_b_c_A": [5.305, 5.068, 5.103], "angles_deg": [90.0, 90.0, 98.5], "volume_per_cation_site_A3": 33.93, "by_element": {"Ga": {"coordination": 5.2, "bond_A": 1.987, "bader_charge_e": 2.02}, "Hf": {"coordination": 6.6, "bond_A": 2.12, "bader_charge_e": 2.72}, "Zr": {"coordination": 6.5, "bond_A": 2.124, "bader_charge_e": 2.68}, "Nb": {"coordination": 6.2, "bond_A": 2.026, "bader_charge_e": 2.88}, "O": {"coordination": 3.2, "bond_A": 2.096, "bader_charge_e": -1.32}}}, "r²SCAN": {"a_b_c_A": [5.33, 5.086, 5.107], "angles_deg": [90.0, 90.0, 98.6]}, "PBEsol": {"a_b_c_A": [5.29, 5.066, 5.11], "angles_deg": [90.0, 90.0, 98.8]}, "LDA": {"a_b_c_A": [5.23, 5.021, 5.079], "angles_deg": [90.0, 90.0, 98.8]}, "gap_eV": {"r²SCAN+rVV10": 3.36, "r²SCAN": 3.43, "PBEsol": 2.9, "LDA": 2.86, "HSE06": 4.44}, "last_filled_and_first_empty_levels'_shifts_from_the_polar_phase_eV": {"HSE06": [0.0, -0.1]}}, "antipolar orthorhombic (Pbca)": {"search": "PET-MAD relaxed 51 starts, of which 51 kept this phase, and r²SCAN+rVV10 refined 4.", "r²SCAN+rVV10": {"a_b_c_A": [5.187, 4.959, 5.028], "volume_per_cation_site_A3": 32.34, "by_element": {"Ga": {"coordination": 5.6, "bond_A": 2.035, "bader_charge_e": 2.02}, "Hf": {"coordination": 6.8, "bond_A": 2.129, "bader_charge_e": 2.73}, "Zr": {"coordination": 6.8, "bond_A": 2.139, "bader_charge_e": 2.69}, "Nb": {"coordination": 6.6, "bond_A": 2.045, "bader_charge_e": 2.88}, "O": {"coordination": 3.3, "bond_A": 2.108, "bader_charge_e": -1.32}}}, "r²SCAN": {"a_b_c_A": [5.197, 4.974, 5.045]}, "PBEsol": {"a_b_c_A": [5.185, 4.956, 5.021]}, "LDA": {"a_b_c_A": [5.145, 4.917, 4.977]}, "gap_eV": {"r²SCAN+rVV10": 3.43, "r²SCAN": 3.41, "PBEsol": 3.03, "LDA": 3.04, "HSE06": 4.52}, "last_filled_and_first_empty_levels'_shifts_from_the_polar_phase_eV": {"HSE06": [-0.11, -0.12]}}, "tetragonal (P4₂/nmc)": {"search": "PET-MAD relaxed 51 starts, of which 48 kept this phase, and r²SCAN+rVV10 refined 2.", "r²SCAN+rVV10": {"a_b_c_A": [5.266, 5.03, 5.018], "volume_per_cation_site_A3": 33.23, "by_element": {"Ga": {"coordination": 4.5, "bond_A": 1.915, "bader_charge_e": 2.01}, "Hf": {"coordination": 6.3, "bond_A": 2.112, "bader_charge_e": 2.73}, "Zr": {"coordination": 6.3, "bond_A": 2.13, "bader_charge_e": 2.69}, "Nb": {"coordination": 5.3, "bond_A": 1.976, "bader_charge_e": 2.87}, "O": {"coordination": 2.9, "bond_A": 2.073, "bader_charge_e": -1.32}}, "rms_shift_from_the_pure_phase_A": 0.29, "share_of_Hf_and_Zr_with_eight_bonds_of_those_that_vacancies_allow": 0.5}, "r²SCAN": {"a_b_c_A": [5.306, 5.04, 5.028]}, "PBEsol": {"a_b_c_A": [5.253, 5.028, 5.015]}, "LDA": {"a_b_c_A": [5.16, 4.993, 4.977]}, "gap_eV": {"r²SCAN+rVV10": 3.54, "r²SCAN": 3.62, "PBEsol": 3.1, "LDA": 3.16, "HSE06": 4.64}, "last_filled_and_first_empty_levels'_shifts_from_the_polar_phase_eV": {"HSE06": [-0.19, -0.08]}}, "non-polar orthorhombic (Pbcn)": {"search": "PET-MAD relaxed 51 starts, of which 51 kept this phase, and r²SCAN+rVV10 refined 2.", "r²SCAN+rVV10": {"a_b_c_A": [5.636, 4.895, 5.126], "volume_per_cation_site_A3": 35.35, "by_element": {"Ga": {"coordination": 5.5, "bond_A": 1.999, "bader_charge_e": 2.04}, "Hf": {"coordination": 5.7, "bond_A": 2.074, "bader_charge_e": 2.73}, "Zr": {"coordination": 5.7, "bond_A": 2.088, "bader_charge_e": 2.7}, "Nb": {"coordination": 5.5, "bond_A": 1.976, "bader_charge_e": 2.89}, "O": {"coordination": 2.8, "bond_A": 2.054, "bader_charge_e": -1.33}}}, "r²SCAN": {"a_b_c_A": [5.691, 4.885, 5.153]}, "PBEsol": {"a_b_c_A": [5.653, 4.887, 5.127]}, "gap_eV": {"r²SCAN+rVV10": 3.71, "r²SCAN": 3.71, "PBEsol": 3.27, "HSE06": 4.82}, "last_filled_and_first_empty_levels'_shifts_from_the_polar_phase_eV": {"HSE06": [-0.25, 0.03]}}}, "r²SCAN+rVV10_structure_of_the_polar_phase": {"cell_A": [[10.548, 0.0, 0.0], [0.0, 9.958, 0.0], [0.0, 0.0, 10.052]], "fractional_positions": {"Ga": "0.0260 0.9969 0.0101; 0.4830 0.2602 0.2673; 0.5301 0.4947 0.5058; 0.7787 0.7603 0.0074", "Hf": "0.0150 0.0105 0.4976; 0.9847 0.2341 0.7528; 0.0094 0.5072 0.5017; 0.9833 0.7450 0.2480; 0.2676 0.2475 0.5009; 0.2608 0.7416 0.4991; 0.4851 0.2411 0.7480; 0.5147 0.5056 0.9986; 0.4837 0.7391 0.2493; 0.7286 0.0023 0.7547; 0.7650 0.2384 0.9934; 0.7635 0.2409 0.4938", "Zr": "0.9900 0.2372 0.2464; 0.0104 0.5074 0.0023; 0.9786 0.7510 0.7562; 0.2430 0.0108 0.2513; 0.2317 0.0065 0.7520; 0.2682 0.2413 0.0024; 0.2283 0.5036 0.7489; 0.2667 0.7420 0.9919; 0.5128 0.0045 0.0084; 0.5130 0.0149 0.4886; 0.7384 0.0081 0.2422; 0.7610 0.7442 0.4959", "Nb": "0.2310 0.5104 0.2506; 0.4834 0.7354 0.7398; 0.7306 0.5063 0.2447; 0.7338 0.5110 0.7500", "O": "0.1484 0.1478 0.1333; 0.1154 0.1474 0.3792; 0.1369 0.1452 0.6278; 0.1033 0.1336 0.8823; 0.0678 0.4122 0.1817; 0.1822 0.4140 0.4212; 0.0644 0.4028 0.6730; 0.1798 0.4055 0.9270; 0.1432 0.6418 0.1297; 0.1026 0.6425 0.3762; 0.1358 0.6404 0.6239; 0.1046 0.6398 0.8765; 0.0725 0.9089 0.1775; 0.1814 0.9091 0.4261; 0.0667 0.9079 0.6709; 0.1780 0.9035 0.9239; 0.4037 0.1326 0.1347; 0.3642 0.1161 0.3791; 0.3864 0.1036 0.6271; 0.3595 0.1044 0.8800; 0.3151 0.3632 0.1799; 0.4332 0.3540 0.4304; 0.3185 0.3410 0.6779; 0.4327 0.3436 0.9229; 0.3896 0.6098 0.1176; 0.3411 0.6212 0.3561; 0.4022 0.6099 0.6067; 0.3579 0.6062 0.8640; 0.3300 0.8570 0.1561; 0.4256 0.8468 0.4186; 0.3157 0.8313 0.6800; 0.4341 0.8375 0.9090; 0.6528 0.1292 0.1112; 0.6126 0.1541 0.3636; 0.6354 0.1379 0.6214; 0.6048 0.1367 0.8724; 0.5714 0.4034 0.1772; 0.6864 0.4115 0.4178; 0.5733 0.4064 0.6735; 0.6828 0.4086 0.9160; 0.6463 0.6374 0.1190; 0.6027 0.6340 0.3747; 0.6439 0.6382 0.6279; 0.5924 0.6300 0.8577; 0.5703 0.9038 0.1805; 0.6791 0.9121 0.4253; 0.5619 0.8915 0.6702; 0.6797 0.8964 0.9262; 0.9009 0.1096 0.1086; 0.8652 0.1076 0.3679; 0.8865 0.1133 0.6168; 0.8475 0.1198 0.8581; 0.8152 0.3499 0.1775; 0.9311 0.3403 0.4275; 0.8118 0.3541 0.6769; 0.9302 0.3464 0.9242; 0.8870 0.6034 0.1289; 0.8532 0.6034 0.3710; 0.8836 0.6050 0.6297; 0.8403 0.6212 0.8765; 0.8185 0.8385 0.1766; 0.9296 0.8422 0.4243; 0.8166 0.8462 0.6703; 0.9315 0.8542 0.9297"}}, "notes_on_the_results": {"doubts": ["The cell that is listed as tetragonal is so only on average. It has distorted with the cell's own period, and only 50% of the Hf and Zr that could have eight bonds keep them. An undistorted tetragonal phase would lie higher.", "In LDA, the Pbcn phase relaxed to a structure nearer to the polar phase. It ended 0.12 Å rms from the pure polar phase, with 0 atoms over 0.7 Å from its sites, and 13% of the way to the Pbcn phase."]}, "run_times": ["one phase's search with PET-MAD, and its r²SCAN+rVV10 relaxations in our DFT code, 20 runs (96 atoms): 118 to 1,601 s each on 8 vCPUs (AMD EPYC, Intel Xeon).", "tighter r²SCAN+rVV10 relaxations of the phases in our DFT code, 13 runs (96 atoms): 76 to 380 s each on 8 vCPUs (AMD EPYC, Intel Xeon).", "r²SCAN+rVV10 single points in our DFT code, with a search for lower electronic states and Bader charges (96 atoms): 1,106 s on 16 vCPUs (Intel Xeon).", "the phases, bands and saddle relaxed again in r²SCAN, in our DFT code, with steps from PET-MAD (96 atoms): 1,812 s on 8 vCPUs (AMD EPYC).", "tighter r²SCAN relaxations of the phases in our DFT code (96 atoms): 839 s on 8 vCPUs (Intel Xeon).", "r²SCAN single points in our DFT code, with a search for lower electronic states (96 atoms): 710 s on 16 vCPUs (AMD EPYC 9755).", "the phases, bands and saddle relaxed again in PBEsol, in our DFT code, with steps from PET-MAD (96 atoms): 1,534 s on 8 vCPUs (Intel Xeon).", "tighter PBEsol relaxations of the phases in our DFT code (96 atoms): 378 s on 8 vCPUs (Intel Xeon).", "PBEsol single points in our DFT code, with a search for lower electronic states (96 atoms): 74 s on 16 vCPUs (AMD EPYC).", "the phases, bands and saddle relaxed again in LDA, in our DFT code, with steps from PET-MAD (96 atoms): 1,888 s on 8 vCPUs (AMD EPYC).", "tighter LDA relaxations of the phases in our DFT code (96 atoms): 170 s on 8 vCPUs (AMD EPYC).", "LDA single points in our DFT code, with a search for lower electronic states (96 atoms): 108 s on 16 vCPUs (Intel Xeon).", "HSE06 single points in our DFT code, with a search for lower electronic states (96 atoms): 1,980 s on 16 vCPUs (AMD EPYC).", "r²SCAN+rVV10 single points in our DFT code, with a search for lower electronic states, 2 runs (96 atoms): 121 to 125 s each on 16 vCPUs (AMD EPYC, Intel Xeon).", "HSE06 single points in our DFT code, with a search for lower electronic states, 3 runs (96 atoms): 15 to 102 s each on one H100."]}